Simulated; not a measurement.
{"formula": "Sr2Au2Sn3", "space_group": "Cmcm", "property": "Bader charges", "method": {"name": "r²SCAN, with Bader's analysis of the density", "program": "our DFT code", "known_error": "In our tests on over 100 crystals, our DFT code's and VASP's mean charges of an element differed by 0.01 e in the median, and by about 0.3 e at most, in perchlorates, where our DFT code's match a calculation with all the electrons."}, "notes": ["Sites are numbered by element in the order of the structure's list, and are given only where an element's atoms differ by 0.05 e or more.", "A Bader charge is not an oxidation state: in a salt it's usually smaller, and in an alloy it also counts how the atoms share the space.", "Our own script averages the atoms' charges, and gives any maximum of the density on a bond between two like atoms of a non-metal or metalloid to those atoms.", "Electrons between the atoms, as in an electride, count as an atom's unless the density has a maximum there.", "The values leave out spin–orbit coupling.", "The remaining notes are on the crystal's structure and ground state.", "r²SCAN puts grey tin, the reference for Sn, about 0.1 eV per atom too far below white tin, the metal (against the real difference in Mehl et al., arXiv:2010.07168). So a metal's formation energy can be about 0.1 eV too high for each Sn atom, as our fit to measured intermetallics also finds, with a wide scatter. That changes its energy above the hull only where elemental Sn is a competing phase."], "values": {"mean_charges_e": {"Sr": 1.39, "Au": -0.84, "Sn": -0.37}, "charges_of_unlike_sites_e": {"Sn1": 0.18, "Sn2": -0.65}, "mean_basin_volumes_Å3": {"Sr": 20.2, "Au": 27.6, "Sn": 31.6}}, "structure": {"cell": {"a": 4.839, "b": 20.96, "c": 7.508}, "sites": [["Sr", "4c", 0, 0.0573, 0.25], ["Sr", "4c", 0, 0.8374, 0.25], ["Au", "8f", 0, 0.3115, 0.5585], ["Sn", "4c", 0, 0.2266, 0.25], ["Sn", "8f", 0, 0.4364, 0.064]], "relaxed_in": "r²SCAN", "starting_structure": "a calculated one from the Alexandria database"}, "ground_state": {"method": "r²SCAN", "program": "our DFT code", "energy_above_hull_meV_per_atom": 76, "magnetic_order": "none"}, "run_times": {"this_property": ["Our DFT code, r²SCAN single point with Bader charges (14 atoms, 240 k-points): 13 s on 16 vCPUs (AMD EPYC)."]}}